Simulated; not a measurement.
{"formula": "RbHC4O4Cl6", "space_group": "C2/c", "property": "spin–orbit splittings at the band edges", "method": {"name": "r²SCAN with spin–orbit coupling", "program": "dft", "known_error": "In our tests on 11 semiconductors with no atom heavier than tellurium, r²SCAN's split-off energies were typically 5% under the measured ones (in Carrier and Wei, arXiv:cond-mat/0403409), while its gaps are usually too narrow, and its spin splittings have had only one test against measurement (Sakano et al., arXiv:1205.3005)."}, "notes": ["The bands, and so the gap, were made self-consistent with spin–orbit coupling, with no atom moved.", "The crystal has an inversion, which with time reversal keeps every level twofold, so no band's spins are split.", "Coordinates of k are in the reciprocal axes of the conventional cell.", "The remaining notes are on the crystal's structure and ground state.", "The gap in r²SCAN+rVV10 is typically 20 to 30% too narrow, by our tests."], "values": {"r²SCAN_gap_without_the_coupling_eV": 4.66, "r²SCAN_gap_with_the_coupling_eV": 4.66, "valence_top_at": "Γ", "conduction_bottom_at": "zone-boundary point k = (1, 0, 0)", "valence_spin_splitting_meV": 0, "valence_spin_splitting_coefficient_α_eV_Å": 0, "conduction_spin_splitting_meV": 0, "conduction_spin_splitting_coefficient_α_eV_Å": 0}, "structure": {"cell": {"a": 20.363, "b": 6.638, "c": 8.985, "beta": 108.34}, "sites": [["Rb", "4e", 0, 0.3528, 0.25], ["H", "4a", 0, 0, 0], ["C", "8f", 0.0746, 0.1732, 0.6619], ["C", "8f", 0.1394, 0.1731, 0.8131], ["O", "8f", 0.0452, 0.0026, 0.6251], ["O", "8f", 0.0577, 0.3342, 0.5942], ["Cl", "8f", 0.1188, 0.3272, 0.9552], ["Cl", "8f", 0.162, 0.0721, 0.3922], ["Cl", "8f", 0.21, 0.2809, 0.7667]], "relaxed_in": "r²SCAN+rVV10", "starting_structure": "a calculated one from the Materials Cloud three-dimensional crystals database, as copied in the data set Massive Atomic Diversity"}, "ground_state": {"method": "r²SCAN+rVV10", "program": "dft", "energy_above_hull_meV_per_atom": 138, "magnetic_order": "none"}, "notes_on_the_results": {"notes": ["Without the coupling, neither edge is a threefold level that lies clear of the other bands, so no split-off energy is given."]}, "run_times": {"this_property": ["r²SCAN single point (32 atoms, 16 k-points): 16 s on 4 vCPUs (AMD EPYC).", "r²SCAN single point (32 atoms, 80 k-points): 15 s on 16 vCPUs (AMD EPYC).", "r²SCAN single point with band energies, 3 runs (32 atoms, 16 k-points): from 10 s (bands at 12 k-points) to 16 s (bands at 51 k-points) on 16 vCPUs (AMD EPYC), summing to 38 s.", "r²SCAN+SOC single point with band energies (32 atoms, 16 k-points, with a search for the band edges over many further k-points): 27 s on 16 vCPUs (AMD EPYC).", "Together these used 22 vCPU-minutes."]}}